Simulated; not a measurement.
{"formula": "Na2PuBr2Cl4", "space_group": "C2/m", "property": "band gap", "method": {"name": "HSE06, without phonons or spin–orbit coupling", "program": "dft", "known_error": "We have no test on such magnets, and in our tests on four magnetic dioxides of actinides HSE06 missed the measured gap by 0.3 eV on average."}, "notes": ["The least direct gap is taken within one spin.", "Spin–orbit coupling, which is left out, splits a partly filled f shell, and may change this gap markedly.", "Coordinates of k are in the reciprocal axes of the conventional cell.", "The remaining notes are on the crystal's structure and ground state.", "A partly filled 5f shell has several states in r²SCAN, and a calculation can end in one that is up to 0.1 eV per atom above the lowest, with another gap and another ranking of the magnetic orders.", "r²SCAN puts the filled 5f levels of plutonium too high and the empty ones too low, so the real gap may be much wider than r²SCAN's, as it was by 1.5 to 2 eV in our tests of three dioxides.", "r²SCAN+rVV10 can choose the wrong magnetic order, or give one to a crystal that really has none."], "caution": "The crystal's structure or ground state is in some doubt; see the notes after the results.", "structure": {"cell": {"a": 12.04, "b": 7.289, "c": 6.74, "beta": 119.7}, "sites": [["Na", "4i", 0.2486, 0, 0.659], ["Pu", "2a", 0, 0, 0], ["Br", "4i", 0.2489, 0, 0.0899], ["Cl", "8j", 0.0738, 0.2442, 0.3238]], "relaxed_in": "r²SCAN+rVV10", "starting_structure": "a calculated one, made by putting other elements into a structure from the Materials Project or the Crystallography Open Database and relaxing it with the learned potential PET-OMat"}, "values": {"band_gap_eV": 1.97, "gap_type": "indirect, but nearly direct", "valence_top_at": "Γ", "conduction_bottom_at": "zone-boundary point k = (0, 0, 0.5)", "least_direct_gap_eV": 1.98, "least_direct_gap_at": "zone-boundary point k = (0, 0, 0.5)", "band_gap_with_spin_orbit_eV": null}, "ground_state": {"method": "r²SCAN+rVV10", "program": "dft", "energy_above_hull_meV_per_atom": 27, "band_gap_eV": 0.86, "band_gap_with_spin_orbit_eV": 0.84, "magnetic_order": "ferromagnetic", "kind_of_order_is_decided_in_this_method": false}, "notes_on_the_results": {"notes": ["Both edges belong to the majority spin.", "HSE06 with spin–orbit coupling isn't set up here for magnets. The change that the coupling makes in r²SCAN+rVV10 would leave a gap of 1.94 eV, but what it does to this partly filled shell there needn't hold in HSE06.", "The remaining notes are on the crystal's structure and ground state.", "The ground state's moments on plutonium are the spins alone, without the orbital moments that spin–orbit coupling brings. The real moments on plutonium, and their order, may be quite different, or they may vanish.", "The magnetic order is undecided, since the lowest states are too close to rank with confidence.", "The gap depends on the order: in r²SCAN+rVV10 and on the same k-points, another state, with opposed spins and no net moment, has a gap that is 0.13 eV wider."]}, "run_times": {"this_property": ["HSE06 single point with band energies, 2 runs (9 atoms, 3×3×3 k-mesh, bands at 5 k-points, spin-polarised): 98 s to 5.1 min each on 16 vCPUs.", "PBEsol+U single point, 2 runs (9 atoms, 12 k-points, spin-polarised): 10 to 25 s each on 4 vCPUs (Intel Xeon).", "PBEsol+U search for the lowest filling of the orbitals (9 atoms, 12 k-points, spin-polarised, light settings): 2.3 min on 4 vCPUs (Intel Xeon).", "Together these used 2.0 vCPU-hours."]}}